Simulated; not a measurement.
{"reaction": "Zr(iPr)(OMe)3 → Zr(OMe)3 + iPr", "what": "Loss of iPr from isopropyltrimethoxozirconium as a radical, in the gas", "ligands": {"iPr": "isopropyl", "OMe": "methoxo"}, "about": "Each species is calculated as one uncharged molecule in vacuum, in its lowest form found, whatever its form in a real solid, liquid or vapour. Molecules are chosen to fill series, and some have never been made.", "series": ["Loss of iPr from M(iPr)(OMe)3 as a radical, in the gas", "Loss of X from Zr(OMe)3X as a radical, in the gas", "Loss of iPr from Zr(iPr)Z3 as a radical, in the gas"], "method": {"program": "The DFT code, in Gaussian basis sets, with all electrons and scalar relativity (X2C).", "structures": "Shapes, conformers and spins were searched with the learned potential OrbMol-v2. The lowest few of each spin were then relaxed in PBE0-D3(BJ), which also gave the harmonic vibrations. That used x2c-TZVPPall on C and H, and the energies' basis on other atoms.", "energies": "Single points on those structures, each with a search for lower electronic states, in x2c-TZVPPall (quadruple zeta from K on) with added diffuse functions, and with no counterpoise correction. Open shells are unrestricted, and so is a singlet where that lowers it. Each species has the spin that is lowest in ωB97M-V, which is the main method. ωB97M(2) is a double hybrid. Its second-order term can fail badly for a partly filled d shell, above all in the first row.", "CCSD(T)": "On restricted Hartree–Fock orbitals, in x2c-TZVPPall, plus MP2's change on going to x2c-QZVPPall with added diffuse functions. Hf to Hg instead have cc-pwCVTZ-PP and cc-pwCVQZ-PP, with core potentials. The valence is correlated, with any shells just under it, and the rest is frozen. It isn't extrapolated to a complete basis.", "thermal_terms": "An ideal gas at 1 bar, of rigid rotors with PBE0-D3(BJ)'s unscaled harmonic vibrations. The entropy of modes under about 100 cm⁻¹ is damped by Grimme's formula. Only one conformer counts, so entropies and free energies of floppy molecules are rough. All the methods share these terms, and the spin–orbit shift.", "charges_and_bond_orders": "Intrinsic charges and spin populations come from the DFT code's own form of intrinsic atomic orbitals, and bond orders are Wiberg–Mayer indices in similar orbitals.", "spin_orbit_coupling": "Its shift is that of self-consistent two-component PBE0, in a triple-zeta basis with spin–orbit core potentials on heavy atoms. A light degenerate radical has its first-order lowering instead, and a free F, Cl or Br atom has its hydride's shift plus that lowering (an atom's from the DFT code's built-in PBE atom)."}, "check_against_measurements": "This reaction counts as unchecked, as the check had too few cases like it. On 30 measured transition metals' bond enthalpies (nearly all to F, Cl or methyl, and none of them to Zr or Hf), ωB97M-V is off by a mean of 18 kJ/mol (4.8%), and passes the marks that were set beforehand.", "check_of_the_search": "Of 139 random reactions that were searched again, with 2.5 times the effort and other random starts, 0 of 263 species and 2 of 32 saddles came out over 4 kJ/mol lower. The largest fall in a barrier was 41 kJ/mol (13%). The reaction enthalpies moved by a mean of 0.1 kJ/mol (0.04%). That leaves out 1 whose repeat hadn't ended.", "products_less_reactants": {"enthalpy_at_298_K_kJ_per_mol": {"ωB97M-V": 258.6, "PBE0-D3(BJ)": 245.7, "r²SCAN-D4": 232.8, "ωB97M(2)": 259.2, "CCSD(T)": 262.1}, "agreement": "The 5 values agree on its sign. They span 29 kJ/mol, or 11% of ωB97M-V's.", "its_parts_kJ_per_mol": {"ωB97M-V electronic energy": 267.3, "spin–orbit shift": 0.0, "PBE0-D3(BJ) zero-point energy": -10.1, "heating to 298 K": 1.5}, "PBE0-D3(BJ)_entropy_at_298_K_J_per_mol_K": 186, "ωB97M-V_Gibbs_energy_at_1_bar_kJ_per_mol": {"298 K": 203, "500 K": 163, "700 K": 124}, "D3(BJ)_dispersion's_part_of_PBE0's_value_kJ_per_mol": 16.3}, "the_broken_bond_in_PBE0-D3(BJ)": {"ligand": "iPr", "distances_Å": {"Zr–C": 2.244}, "bond_order": 0.8, "relaxed_force_constant_N_per_m": 170, "ligand's_intrinsic_charge_e": -0.38, "ligand's_Bader_charge_e": -0.53, "electronic_energy_to_part_the_unrelaxed_fragments_kJ_per_mol": 301, "their_relaxation_afterwards_kJ_per_mol": {"the rest": -11, "the ligand": -35}}, "ceilings_on_the_rate": {"method": "A rough ceiling, as no path was searched: the equilibrium constant, times the rate at which the two products would rejoin if every collision of hard spheres 5 Å across did so, and at most kT/h. A barrier to rejoining, a change of spin or the need to line up makes the real rate lower, perhaps by powers of ten. It's the forward rate alone, in the high-pressure limit, so a small molecule at a reactor's pressure can be far slower, and a surface far faster. The rates aren't checked against measurements, and an error of 10 kJ/mol changes one 8-fold at 300 °C. The methods share their entropies, whose error can be tenfold too, and isn't in the spread.", "200 °C": {"log10_of_the_rate_per_s": {"ωB97M-V": -8.8, "PBE0-D3(BJ)": -7.4, "r²SCAN-D4": -5.9, "ωB97M(2)": -8.9, "CCSD(T)": -9.2}, "spread_across_methods_in_powers_of_ten": 3.2, "in_ωB97M-V": {"set_by": "the products' parting", "ΔH_kJ_per_mol": 257, "log10_of_the_prefactor_of_exp(−ΔH/RT)_per_s": 19.6}}, "300 °C": {"log10_of_the_rate_per_s": {"ωB97M-V": -3.8, "PBE0-D3(BJ)": -2.6, "r²SCAN-D4": -1.4, "ωB97M(2)": -3.8, "CCSD(T)": -4.1}, "spread_across_methods_in_powers_of_ten": 2.7, "in_ωB97M-V": {"set_by": "the products' parting", "ΔH_kJ_per_mol": 256, "log10_of_the_prefactor_of_exp(−ΔH/RT)_per_s": 19.5}}, "400 °C": {"log10_of_the_rate_per_s": {"ωB97M-V": -0.3, "PBE0-D3(BJ)": 0.7, "r²SCAN-D4": 1.7, "ωB97M(2)": -0.3, "CCSD(T)": -0.5}, "spread_across_methods_in_powers_of_ten": 2.3, "in_ωB97M-V": {"set_by": "the products' parting", "ΔH_kJ_per_mol": 255, "log10_of_the_prefactor_of_exp(−ΔH/RT)_per_s": 19.5}}}, "species": [{"species": "Zr(iPr)(OMe)3", "name": "isopropyltrimethoxozirconium", "formula": "C6H16O3Zr", "spin": "singlet", "starts_relaxed": {"by the learned potential": 32, "by DFT, until clearly higher": 2}, "in_PBE0-D3(BJ)": {"bonds_to_the_centre": [{"ligand": "iPr", "count": 1, "distances_Å": {"Zr–C": 2.244}, "bond_order": 0.8, "relaxed_force_constant_N_per_m": 170, "ligand's_intrinsic_charge_e": -0.38}, {"ligand": "OMe", "count": 3, "distances_Å": {"Zr–O": 1.924}, "bond_order": 0.98, "relaxed_force_constant_N_per_m": 372, "ligand's_intrinsic_charge_e": -0.38}], "angles_degrees": {"C–Zr–O": [103, 104, 105], "O–Zr–O": [114]}, "centre's_charge_e": {"intrinsic": 1.53, "Bader": 2.5}, "dipole_moment_D": 1.81, "highest_filled_level_eV": -6.06, "orbital_gap_eV": 5.72, "zero_point_energy_kJ_per_mol": 565.8, "entropy_at_298_K_J_per_mol_K": 571, "strongest_harmonic_infrared_bands_[cm⁻¹,km/mol]": [[529, 244], [1208, 1326], [2991, 205], [3005, 352], [3072, 220]], "atoms_Å": "Zr 0.000 0.000 0.000; C 1.838 1.427 2.089; C 0.541 0.627 2.086; C -0.602 1.409 2.722; H 2.122 1.743 3.102; H 1.745 2.341 1.492; H 2.677 0.857 1.682; H 0.696 -0.301 2.655; H -0.362 1.724 3.747; H -0.824 2.322 2.159; H -1.525 0.825 2.772; C -2.764 -1.800 0.212; O -1.605 -1.039 0.210; H -3.506 -1.388 -0.480; H -2.555 -2.833 -0.085; H -3.208 -1.818 1.213; C 2.536 -1.757 -1.184; O 1.517 -1.016 -0.604; H 3.336 -1.938 -0.459; H 2.966 -1.228 -2.040; H 2.166 -2.728 -1.531; C -0.464 2.797 -1.700; O -0.250 1.671 -0.920; H 0.231 2.826 -2.545; H -1.485 2.811 -2.096; H -0.318 3.706 -1.108"}}, {"species": "Zr(OMe)3", "name": "trimethoxozirconium", "formula": "C3H9O3Zr", "spin": "doublet", "⟨S²⟩_in_ωB97M-V": 0.751, "starts_relaxed": {"by the learned potential": 32, "by DFT, until clearly higher": 1}, "in_PBE0-D3(BJ)": {"bonds_to_the_centre": [{"ligand": "OMe", "count": 3, "distances_Å": {"Zr–O": 1.922}, "bond_order": 0.99, "relaxed_force_constant_N_per_m": 376, "ligand's_intrinsic_charge_e": -0.39}], "angles_degrees": {"O–Zr–O": [120]}, "centre's_charge_e": {"intrinsic": 1.18, "Bader": 2.04}, "centre's_intrinsic_spin_population": 1.05, "dipole_moment_D": 0.02, "highest_filled_level_eV": -4.37, "orbital_gap_eV": 3.2, "zero_point_energy_kJ_per_mol": 324.6, "entropy_at_298_K_J_per_mol_K": 470, "strongest_harmonic_infrared_bands_[cm⁻¹,km/mol]": [[526, 232], [1181, 38], [1207, 1422], [3007, 354], [3076, 207]], "atoms_Å": "Zr 0.000 0.000 0.000; C -3.122 -0.926 0.592; O -1.811 -0.550 0.332; H -3.511 -0.404 1.472; H -3.182 -2.003 0.779; H -3.768 -0.691 -0.260; C 1.461 -0.836 -2.849; O 0.862 -0.477 -1.650; H 1.580 0.039 -3.496; H 0.855 -1.576 -3.383; H 2.452 -1.267 -2.674; C 1.647 1.797 2.238; O 0.945 1.039 1.312; H 1.871 1.204 3.130; H 1.061 2.669 2.547; H 2.593 2.152 1.817"}}, {"species": "iPr", "name": "isopropyl radical", "formula": "C3H7", "smiles": "C[CH]C", "spin": "doublet", "⟨S²⟩_in_ωB97M-V": 0.754}], "run_times": ["search over shapes, conformers and spins, with the learned potential OrbMol-v2, 3 runs (10 to 26 atoms): 12 to 279 s each on 4 vCPUs (AMD EPYC, Intel Xeon).", "PBE0-D3(BJ) relaxations and vibrations, in the DFT code (26 atoms): 226 s on 16 vCPUs (AMD EPYC).", "single points in four functionals, with PBE0's charges and bond orders, in the DFT code (26 atoms): 114 s on 16 vCPUs (AMD EPYC).", "PBE0-D3(BJ) relaxations and vibrations, in the DFT code (16 atoms): 295 s on 8 vCPUs (AMD EPYC).", "single points in four functionals, with PBE0's charges and bond orders, in the DFT code (16 atoms): 196 s on 8 vCPUs (AMD EPYC).", "PBE0-D3(BJ) relaxations and vibrations, in the DFT code (10 atoms): 15 s on 4 vCPUs (AMD EPYC).", "single points in four functionals, with PBE0's charges and bond orders, in the DFT code (10 atoms): 28 s on 4 vCPUs (AMD EPYC).", "PBE0 single points without and with spin–orbit coupling, in the DFT code (26 atoms): 24 s on 8 vCPUs (AMD EPYC).", "CCSD(T) in a triple-zeta basis, and MP2 in a quadruple-zeta one, in the DFT code (26 atoms): 38 s on one H200.", "PBE0 single points without and with spin–orbit coupling, in the DFT code, 2 runs (10 to 16 atoms): 13 to 193 s each on 4 vCPUs (AMD EPYC).", "CCSD(T) in a triple-zeta basis, and MP2 in a quadruple-zeta one, in the DFT code, in which at least one calculation stopped for want of memory (16 atoms): 143 s on 16 vCPUs (AMD EPYC).", "CCSD(T) in a triple-zeta basis, and MP2 in a quadruple-zeta one, in the DFT code (16 atoms): 980 s on 32 vCPUs (AMD EPYC).", "CCSD(T) in a triple-zeta basis, and MP2 in a quadruple-zeta one, in the DFT code (10 atoms): 24 s on 8 vCPUs (AMD EPYC).", "PBE0-D3(BJ) single points of the two unrelaxed fragments, in the DFT code (16 atoms): 13 s on 8 vCPUs (AMD EPYC)."]}